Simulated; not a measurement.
{"formula": "CoCu", "space_group": "P-3m1", "property": "magnetocrystalline anisotropy and orbital moments", "method": {"name": "r²SCAN with spin–orbit coupling, in the projected form, by second variation, summed by tetrahedra", "program": "dft", "known_error": "On 20 ferromagnetic metals in our tests, given their measured structures and orders, it had the measured easy direction for 16 and the anisotropy constant within a factor of two for 10, but another order can reverse its sign. r²SCAN has no unique form for spins that can tilt. On 60 random magnets with small cells, in the DFT code but with smearing, older PAW data and coarser k-meshes, the spin–orbit part in its multicollinear form, which we trust less, differed from the projected form's by a median of 21%, and had the other sign for 6. In the projected form, second variation came within 10% of self-consistent runs for 56 of the 58 of those that had both."}, "notes": ["These values belong to the calculated collinear order, which may well not be the real one, and another order would have others.", "The anisotropy is for 0 K, and includes the dipolar energy. We haven't tested the orbital moments against measurements.", "The remaining notes are on the crystal's structure and ground state.", "r²SCAN puts the magnetic metals Cr, Fe and Co too low in energy beside many of their compounds, so one that has been made can seem unstable, most of all where that element is among its competing phases.", "r²SCAN can give a metal moments that are too large, or that the real one lacks, and can choose the wrong order."], "caution": "The crystal's structure or ground state is in some doubt; see the notes after the results.", "values": {"anisotropy_constant_MJ_per_m3": -0.39, "anisotropy_energy_meV_per_magnetic_atom": -0.054, "easy_plane_at_right_angles_to": "c", "direction_is_clear_of_the_k_point_error": true, "orbital_moments_μB": {"spins along c": {"Co1": 0.08, "Co2": 0.081}, "spins along a": {"Co1": 0.073, "Co2": 0.086}}}, "structure": {"cell": {"a": 2.493, "c": 12.374}, "sites": [["Co", "1a", 0, 0, 0], ["Co", "2d", "1/3", "2/3", 0.1616], ["Cu", "1b", 0, 0, 0.5], ["Cu", "2d", "1/3", "2/3", 0.6688]], "relaxed_in": "r²SCAN", "starting_structure": "a calculated one from the Open Quantum Materials Database"}, "ground_state": {"method": "r²SCAN", "program": "dft", "energy_above_hull_meV_per_atom": 52, "magnetic_order": "antiferromagnetic", "kind_of_order_is_decided_in_this_method": false}, "notes_on_the_results": {"notes": ["In the calculated order, spins are parallel out to 8.26 Å, and opposed in all of the Co2–Co2 pairs at 8.50 Å and in none at 8.60 Å. An element's sites are numbered as they come in the structure. The real crystal's pattern can be another.", "Spin–orbit coupling is added to the collinear state by second variation. In r²SCAN the spin moments within atomic spheres are Co1 ±1.92, Co2 ±1.92 μB.", "The spins lie in the plane at right angles to c. Along c they cost 0.054 meV per magnetic atom more, so K = −0.388 MJ/m³, to within about 0.027 from the k-points and how they are summed.", "In meV per magnetic atom, the energy along a less that along c is made of +0.047 from spin–orbit coupling in second variation with smearing, −0.003 from removing the smearing and −0.098 from the dipolar fields between the atoms (without a sample's shape). Half the change in each element's spin–orbit energy is Co +0.029, Cu +0.018. That splits what two elements cause together equally between them, and would add up to the first part if second order were exact.", "Orbital moments are means over a site's atoms, projected on orthogonalised (Löwdin) atomic orbitals, in second variation, and positive where parallel to the atom's spin.", "The dipolar part is summed over the spin density of the run without spin–orbit coupling. It leaves out each atom's field on itself, taking an atom to be all the points that lie nearest to it.", "In its projected form, r²SCAN sees the spin density only along the direction that is being tested, so a tilt of the spins away from that direction has no exchange field.", "The finest k-mesh has 3,528 points. The directions' energies are summed on it by tetrahedra, which have no smearing but converge more slowly with the k-mesh. The density, the spin and orbital moments and the elements' shares have a Gaussian smearing of 0.1 eV. The PAW data and the cutoff, of 561 eV, are the defaults of the DFT code.", "The remaining notes are on the crystal's structure and ground state.", "Another structure of this formula, one from OQMD in space group P3m1, lies 10 meV per atom below the crystal.", "The magnetic order is undecided, since the lowest states are too close to rank with confidence."]}, "run_times": {"this_property": ["r²SCAN single point (12 atoms, 441 k-points, spin-polarised): 56 s on 4 vCPUs (Intel Xeon).", "NumPy and SciPy, dipolar sum over the spin density: 10 s on 4 vCPUs (Intel Xeon).", "r²SCAN single point with force-theorem magnetic anisotropy, continued from the converged state (12 atoms, 441 k-points, 3,528-point k-mesh for the non-self-consistent bands, spin-polarised): 12 min on 4 vCPUs (Intel Xeon).", "Together these used 54 vCPU-minutes."]}}